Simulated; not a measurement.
{"formula": "La2NiAl10", "space_group": "I4/mmm", "property": "orbital make-up of the electronic states", "method": {"name": "r²SCAN, with Löwdin's projections of the states", "program": "our DFT code", "known_error": "In our tests on 61 crystals, our DFT code and VASP agreed within 0.05 eV on a centre and 1 point on a share nine times in ten, but another choice of orbitals often changes a share by 10 to 60% of itself, and typically moves a centre by 0.1 eV, or by 0.3 for an early metal's d and 0.7 for a metal's p."}, "notes": ["Our DFT code projects the states on free atoms' orbitals, made orthogonal by Löwdin's method, and our own script averages over energy, so counts and shares are approximate.", "A shell's centre is the mean energy of the middle 80% of its filled states, over all its element's atoms, and its marks are the means around their 10% and 90% points. Its count includes its share of the bonds, so a formally empty shell has one too.", "Energies are from the Fermi level, and states are counted down to −12 eV, or −17 for La 5d and Al 3p. A shell may have gaps between its marks, so its centre is a mean and needn't be a level. Weight in a distant band can pull a mark far out, and the centre too.", "Densities of states are of both spins, and are converged to about 5%, except beside narrow peaks and in dips. Those at the Fermi level are averaged over about 0.1 eV, so beside a steep edge they take in its tail.", "The rest of the states lies in shells that aren't named, such as most elements' outer s, or in no orbital, as between the atoms. Most metals' empty p shells aren't projected on, so their neighbours' counts and shares take in part of that weight.", "The d shell of La is wide enough to take in part of the neighbours' states, so its weight in the filled states and at the Fermi level can be too high.", "The f shell of La is empty in the free atom, so its count is mixed in from other states, and its weight in the filled states and at the Fermi level depends much on the projection."], "values": {"filled_shells": {"La 5d": {"electrons_per_atom": 2.3, "centre_eV": -2.7, "lower_mark_eV": -6.5, "upper_mark_eV": -0.8}, "La 4f": {"electrons_per_atom": 0.2, "centre_eV": -1.5, "lower_mark_eV": -4.4, "upper_mark_eV": -0.1}, "Ni 3d": {"electrons_per_atom": 8.9, "centre_eV": -2.58, "lower_mark_eV": -3.6, "upper_mark_eV": -1.7}, "Al 3p": {"electrons_per_atom": 2.2, "centre_eV": -3.55, "lower_mark_eV": -7.5, "upper_mark_eV": -1.1}}, "states_at_the_fermi_level_per_eV_per_atom": 0.26, "mean_states_per_eV_per_atom_in_ranges_from_the_fermi_level": {"−1.5 to 0 eV": 0.29, "−0.3 to 0 eV": 0.21, "0 to 0.3 eV": 0.32, "0 to 1.5 eV": 0.58}, "shares_at_the_fermi_level_percent": {"Al 3p": 48, "La 5d": 20, "La 4f": 9, "Ni 3d": 3, "the rest": 20}, "states_at_the_fermi_level_per_eV_per_atom_of_its_element": {"La 5d": 0.34, "La 4f": 0.14, "Ni 3d": 0.1, "Al 3p": 0.16}}, "structure": {"cell": {"a": 4.308, "c": 27.472}, "sites": [["La", "4e", 0, 0, 0.1454], ["Ni", "2a", 0, 0, 0], ["Al", "4d", 0, 0.5, 0.25], ["Al", "4e", 0, 0, 0.3047], ["Al", "4e", 0, 0, 0.3963], ["Al", "8g", 0, 0.5, 0.0473]], "relaxed_in": "r²SCAN", "starting_structure": "a calculated one, made by putting other elements into a structure from the Materials Project or the Crystallography Open Database and relaxing it with the learned potential PET-OMat"}, "ground_state": {"method": "r²SCAN", "program": "our DFT code", "energy_above_hull_meV_per_atom": 5, "magnetic_order": "none"}, "notes_on_the_results": {"notes": ["Within 1.5 eV of the Fermi level the density of states, per eV and atom and averaged over about 0.1 eV, is highest (0.88) at the upper end of that range. Within 1.5 eV of the Fermi level it is lowest (0.15) at −0.30 eV."]}, "run_times": {"this_property": ["Our DFT code, r²SCAN single point with density of states (13 atoms, 8×8×8 k-mesh, 16×16×16 k-mesh for the density of states): 28 s on 16 vCPUs (AMD EPYC)."]}}